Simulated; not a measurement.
{"series": "Crystals of M(C5H4tBu)2Cl2 (C5H4tBu is CC(C)(C)c1cc[cH-]c1)", "what_changes": "the metal M, or the crystal's form", "about": "These values are gathered from the members' own records, and the series may have further members that aren't given here. A pair of members is compared in the methods that have both. The methods disagree on it if two put it in opposite orders, each by more than any stated margin, and it's otherwise too close to tell if one is within that margin. Signs are counted likewise. A percentage is null where the mean size is within the margin. Agreement between methods doesn't show that they're right.", "quantities": [{"quantity": "the static energy of sublimation, in kJ/mol", "methods_and_checks": ["Plane-wave PAW DFT in VASP 6.6.1, at 520 eV, without spin–orbit coupling. rev-vdW-DF2 relaxed the crystal, with its cell and in its starting symmetry unless a mode at Γ proved clearly unstable, and the free molecule. r²SCAN-D4, r²SCAN+rVV10 and, in all but the dearest crystals, PBE0-D4 are single points on those structures. The compound is taken to stay this crystal and to evaporate whole: melting, other crystal forms, the loss of a ligand and decomposition weren't calculated, so a value doesn't show that it can be sublimed. In a check against measurements, rev-vdW-DF2 met our marks for enthalpies and temperatures, but missed our mark for changes between like compounds. They're mostly halides, carbonyls, cyclopentadienyls and β-diketonates, with no amide or alkoxide. Some vibrations, single points and gases' shapes were redone after its first scores. On 69 measured crystals the enthalpy's mean error was 13% in rev-vdW-DF2, 13% in r²SCAN-D4, 19% in r²SCAN+rVV10 and 11% in PBE0-D4, with biases of +8%, +3%, +17% and +3%. Part of that is the measurements', as two of one compound differ by 13% on average, in the 39 that have several. In rev-vdW-DF2 the change between 92 like pairs was off by 14 kJ/mol (81% of its mean size), with the right sign in 40 of the 53 changes of 10 kJ/mol or more. On 29, the kelvins at which a measured pressure is reached were off by 8%, 12%, 8% and 12%, in that order of methods, and the pressures by a mean 1.0, 1.6, 1.0 and 1.7 powers of ten. For the 16 metal-organics, hypothetical packings included, log10 of the calculated pressure over the measured one averaged +1.2, +1.9, +0.1 and +2.4, and 9 M(acac)3's entropies of sublimation were 12 to 20% too high, which r²SCAN+rVV10's high enthalpies offset. Hypothetical packings were off by 24% in 25 enthalpies and 15% in 6 temperatures, in rev-vdW-DF2. The worst temperature, ZrBr4's, was off by -44%."], "members": [{"member": "Ti(C5H4tBu)2Cl2 in P2_1, COD 4509232", "rev-vdW-DF2": 146.1, "r²SCAN-D4": 125.9, "r²SCAN+rVV10": 148.3, "PBE0-D4": 124.4}, {"member": "Ti(C5H4tBu)2Cl2 in P2_12_12_1, COD 4509233", "rev-vdW-DF2": 145.6, "r²SCAN-D4": 125.4, "r²SCAN+rVV10": 147.5, "PBE0-D4": 124.2}, {"member": "Zr(C5H4tBu)2Cl2 in P2_1, hypothetical, packed as its analogue in COD 4509232", "rev-vdW-DF2": 142.8, "r²SCAN-D4": 120.8, "r²SCAN+rVV10": 144.0, "PBE0-D4": 120.3}, {"member": "Nb(C5H4tBu)2Cl2 in P2_12_12_1, COD 2009409", "rev-vdW-DF2": 158.1, "r²SCAN-D4": 138.9, "r²SCAN+rVV10": 162.0, "PBE0-D4": 138.0}, {"member": "Mo(C5H4tBu)2Cl2 in P2_12_12, COD 7010558", "rev-vdW-DF2": 161.3, "r²SCAN-D4": 146.2, "r²SCAN+rVV10": 167.7, "PBE0-D4": 147.0}, {"member": "Hf(C5H4tBu)2Cl2 in P2_1, hypothetical, packed as its analogue in COD 4509232", "rev-vdW-DF2": 142.1, "r²SCAN-D4": 119.6, "r²SCAN+rVV10": 143.2, "PBE0-D4": 119.4}, {"member": "W(C5H4tBu)2Cl2 in P2_12_12, hypothetical, packed as its analogue in COD 7010558", "rev-vdW-DF2": 146.1, "r²SCAN-D4": 130.4, "r²SCAN+rVV10": 151.4, "PBE0-D4": 131.2}], "agreement": {"margin": 2.0, "all methods": {"on_each_member's_sign": {"agree": 7, "disagree": 0}, "on_each_pair's_order": {"agree": 17, "disagree": 0, "too_close_to_tell": 4}}, "r²SCAN-D4 against rev-vdW-DF2": {"on_each_member's_sign": {"agree": 7, "disagree": 0}, "on_each_pair's_order": {"agree": 17, "disagree": 0, "too_close_to_tell": 4}, "mean_difference": -19.3, "mean_absolute_difference_as_percent_of_the_mean_size": 12.9, "mean_absolute_difference_in_changes_between_members_as_percent_of_their_mean_size": 40.4}, "r²SCAN+rVV10 against rev-vdW-DF2": {"on_each_member's_sign": {"agree": 7, "disagree": 0}, "on_each_pair's_order": {"agree": 17, "disagree": 0, "too_close_to_tell": 4}, "mean_difference": 3.14, "mean_absolute_difference_as_percent_of_the_mean_size": 2.1, "mean_absolute_difference_in_changes_between_members_as_percent_of_their_mean_size": 29.4}, "PBE0-D4 against rev-vdW-DF2": {"on_each_member's_sign": {"agree": 7, "disagree": 0}, "on_each_pair's_order": {"agree": 17, "disagree": 0, "too_close_to_tell": 4}, "mean_difference": -19.7, "mean_absolute_difference_as_percent_of_the_mean_size": 13.2, "mean_absolute_difference_in_changes_between_members_as_percent_of_their_mean_size": 47.4}}}, {"quantity": "the temperature at which the crystal's vapour pressure is 133 Pa, in K", "methods_and_checks": ["Plane-wave PAW DFT in VASP 6.6.1, at 520 eV, without spin–orbit coupling. rev-vdW-DF2 relaxed the crystal, with its cell and in its starting symmetry unless a mode at Γ proved clearly unstable, and the free molecule. r²SCAN-D4, r²SCAN+rVV10 and, in all but the dearest crystals, PBE0-D4 are single points on those structures. The compound is taken to stay this crystal and to evaporate whole: melting, other crystal forms, the loss of a ligand and decomposition weren't calculated, so a value doesn't show that it can be sublimed. Every method shares rev-vdW-DF2's harmonic vibrations. The crystal has no thermal expansion or disorder, which overstates the entropy of sublimation and the pressure. The gas is ideal, with one conformer and any mirror image. Above its melting point the real pressure is the liquid's, which is lower. In a check against measurements, rev-vdW-DF2 met our marks for enthalpies and temperatures, but missed our mark for changes between like compounds. They're mostly halides, carbonyls, cyclopentadienyls and β-diketonates, with no amide or alkoxide. Some vibrations, single points and gases' shapes were redone after its first scores. On 69 measured crystals the enthalpy's mean error was 13% in rev-vdW-DF2, 13% in r²SCAN-D4, 19% in r²SCAN+rVV10 and 11% in PBE0-D4, with biases of +8%, +3%, +17% and +3%. Part of that is the measurements', as two of one compound differ by 13% on average, in the 39 that have several. In rev-vdW-DF2 the change between 92 like pairs was off by 14 kJ/mol (81% of its mean size), with the right sign in 40 of the 53 changes of 10 kJ/mol or more. On 29, the kelvins at which a measured pressure is reached were off by 8%, 12%, 8% and 12%, in that order of methods, and the pressures by a mean 1.0, 1.6, 1.0 and 1.7 powers of ten. For the 16 metal-organics, hypothetical packings included, log10 of the calculated pressure over the measured one averaged +1.2, +1.9, +0.1 and +2.4, and 9 M(acac)3's entropies of sublimation were 12 to 20% too high, which r²SCAN+rVV10's high enthalpies offset. Hypothetical packings were off by 24% in 25 enthalpies and 15% in 6 temperatures, in rev-vdW-DF2. The worst temperature, ZrBr4's, was off by -44%."], "members": [{"member": "Ti(C5H4tBu)2Cl2 in P2_12_12_1, COD 4509233", "rev-vdW-DF2": 514.0, "r²SCAN-D4": 439.0, "r²SCAN+rVV10": 522.0, "PBE0-D4": 435.0}, {"member": "Mo(C5H4tBu)2Cl2 in P2_12_12, COD 7010558", "rev-vdW-DF2": 551.0, "r²SCAN-D4": 497.0, "r²SCAN+rVV10": 575.0, "PBE0-D4": 500.0}, {"member": "W(C5H4tBu)2Cl2 in P2_12_12, hypothetical, packed as its analogue in COD 7010558", "rev-vdW-DF2": 515.0, "r²SCAN-D4": 457.0, "r²SCAN+rVV10": 535.0, "PBE0-D4": 460.0}], "agreement": {"margin": 5.0, "all methods": {"on_each_member's_sign": {"agree": 3, "disagree": 0}, "on_each_pair's_order": {"agree": 2, "disagree": 0, "too_close_to_tell": 1}}, "r²SCAN-D4 against rev-vdW-DF2": {"on_each_member's_sign": {"agree": 3, "disagree": 0}, "on_each_pair's_order": {"agree": 2, "disagree": 0, "too_close_to_tell": 1}, "mean_difference": -62.3, "mean_absolute_difference_as_percent_of_the_mean_size": 11.8, "mean_absolute_difference_in_changes_between_members_as_percent_of_their_mean_size": 56.8}, "r²SCAN+rVV10 against rev-vdW-DF2": {"on_each_member's_sign": {"agree": 3, "disagree": 0}, "on_each_pair's_order": {"agree": 2, "disagree": 0, "too_close_to_tell": 1}, "mean_difference": 17.3, "mean_absolute_difference_as_percent_of_the_mean_size": 3.3, "mean_absolute_difference_in_changes_between_members_as_percent_of_their_mean_size": 43.2}, "PBE0-D4 against rev-vdW-DF2": {"on_each_member's_sign": {"agree": 3, "disagree": 0}, "on_each_pair's_order": {"agree": 2, "disagree": 0, "too_close_to_tell": 1}, "mean_difference": -61.7, "mean_absolute_difference_as_percent_of_the_mean_size": 11.7, "mean_absolute_difference_in_changes_between_members_as_percent_of_their_mean_size": 75.7}}}]}